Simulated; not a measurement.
{"formula": "Cs2TlPCl6", "space_group": "Fm-3m", "property": "electric field gradients and quadrupole couplings", "method": {"name": "r²SCAN+rVV10", "program": "dft", "known_error": "In our tests on 74 crystals, 83 quadrupole couplings of various elements lay typically 10% from the measured ones, and within 25% four times in five, though small ones can be far off."}, "notes": ["The gradients are for atoms at rest. Vzz is the tensor's principal value of largest size. A coupling is the size of eQVzz/h, for the isotope's tabulated quadrupole moment Q (Stone, IAEA, INDC(NDS)-0833, 2021).", "Spin–orbit coupling is left out, which can move the gradients at and beside Tl. In our tests it moved some heavy elements' by next to nothing, and Bi's in Bi₂Se₃ by over half.", "The remaining notes are on the crystal's structure and ground state.", "Without spin–orbit coupling, the gap in r²SCAN+rVV10 of a halide of Tl or Pb is typically about 10% too narrow.", "With spin–orbit coupling a gap in r²SCAN+rVV10 is usually too narrow, so it needn't be nearer the real one than the gap without."], "structure": {"cell": {"a": 10.714}, "sites": [["Cs", "8c", 0.25, 0.25, 0.25], ["Tl", "4a", 0, 0, 0], ["P", "4b", 0.5, 0.5, 0.5], ["Cl", "24e", 0.275, 0, 0]], "relaxed_in": "r²SCAN+rVV10", "starting_structure": "a calculated one from the Alexandria database"}, "values": {"sites": {"Cs": {"Vzz_1e21_V_per_m2": 0.0}, "Tl": {"Vzz_1e21_V_per_m2": 0.0}, "P": {"Vzz_1e21_V_per_m2": 0.0}, "Cl": {"Vzz_1e21_V_per_m2": 15.8, "asymmetry": 0.0, "Vzz_axis": "along ⟨100⟩ (towards a neighbouring P)", "isotope": "35Cl", "quadrupole_coupling_size_MHz": 31.2, "highest_NQR_line_MHz": 15.6}}}, "ground_state": {"method": "r²SCAN+rVV10", "program": "dft", "energy_above_hull_meV_per_atom": 44, "magnetic_order": "none"}, "notes_on_the_results": {"notes": ["Among the atoms of Cl, Vzz lies along 3 different directions.", "By Löwdin's projections, Cl's p orbital along the axis of Vzz holds 1.59 electrons, and the two across it 1.89 each on average. These counts move charge from anions to cations, so they compare only between sites with like neighbours, and to about 0.03 electron. In our tests such counts followed large changes of a gradient, but not always those of about 10%."]}, "run_times": {"this_property": ["r²SCAN+rVV10 single point with electric field gradients (10 atoms, 5×5×5 k-mesh): 14 s on 4 vCPUs (Intel Xeon).", "r²SCAN+rVV10 single point (10 atoms, 5×5×5 k-mesh): 22 s on 4 vCPUs (Intel Xeon).", "Together these used 2.4 vCPU-minutes."]}}